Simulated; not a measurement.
{"series": "Guests making the same hops into vacancies of amorphous Ru₇₀Ta₃₀, in which only the guest changes", "guest": "Na", "host": "amorphous Ru₇₀Ta₃₀", "what": "One Na atom on a site of Ru, hopping into a vacancy of that site's element beside it. A real glass needn't diffuse by vacancies, which can close up, above all when it's warm.", "method": "Plane-wave PAW DFT in our DFT code, in neutral cells at the host's own lattice, with a Gaussian smearing of 0.1 eV and no vibrational terms. r²SCAN relaxed the atoms to about 0.025 eV/Å, and ran climbing-image elastic bands to 0.06, at the one k-point (¼, ¼, ¼) and without the program's default test that a top has only one unstable direction. Its energies are single points with a search for lower electronic states, on a shifted 2×2×2 mesh, with a smooth cutoff centred on 510 eV, and are extrapolated to no smearing. PBEsol and RPBE have the same structures, scaled to the host's volume in that functional, with no relaxation or search of their own, so a very low barrier can come out negative. They start from r²SCAN's state, or for a foreign guest from V to Ni afresh, with a moment on it.", "search": "The learned potential PET-MAD-S 1.6 tried 24 random vacancies, each with up to three of its nearest like atoms. 16 stayed open at both ends of a hop with a barrier, and each took its easiest such hop. r²SCAN ran 12 of them for the host's own atom, and these are among those that it confirmed. So they aren't a fair sample of all its sites, and probably favour that atom over a guest. A guest starts from that atom's band. The potential also relaxed three bowed paths for it, and r²SCAN ran the lowest that went another way, if that was about as low. Other neighbours' hops, and the vacancy's way back round the guest, weren't tried.", "definitions": "The substitution energy is that of exchanging a host atom for the guest, with both elements as reservoirs. It and the binding count from any lower state to which the host relaxed once its atom was put back (host_settled_by_eV). A vacancy's formation energy is against its own element too. The binding is positive where the guest makes the vacancy cheaper to form. The barrier is the path's top over its start. The activation over the host's own atom is the guest's barrier, less that atom's on the same hop and less the binding. An element's reference is its crystal, relaxed in each functional: body-centred cubic Na; hexagonal close-packed Ru. A rate is (kT/h) exp(−barrier/kT), with that prefactor assumed, for a guest that is already at the start. It ignores the hop back, and so is no rate of diffusion. Neighbours lie within 0.45 Å of the sum of the two covalent radii. Charges and volumes are Bader's, and are null where the program warned of unstable basins at or beside the guest, and for Be, whose charges proved erratic. Moments are Hirshfeld's, and in a host that is otherwise no magnet a small one on the cell alone may be an artefact. atoms_near lists those within 3.6 Å of the guest, by their x, y and z from it in Å. band is at the one k-point, and gives each image's distance of the guest from its start in Å, and its energy in eV. Of the other bands, an unfinished one was usually stopped as too high, so its top is no saddle, and one to no well ends under 0.05 eV below its top. band's_warnings are the program's own codes. estimated_change_at_a_relaxed_volume_eV comes from the pressures and the bulk modulus, and isn't included in any value.", "lab_check": "This missed its check. In 14 cases in glasses of metals alone, changes between guests in the main method's mean activation over the host's own atom were set against those in measured activation energies of diffusion (Hahn et al., 1987; Dörner and Mehrer, 1991; Sharma et al., 1994; Faupel et al., 2003). They were off by a mean of 0.28 eV, or 99% of their measured size, and 3 of the 6 over 0.3 eV had the right sign. No barrier, binding, substitution energy or vacancy's energy was checked by itself.", "known_errors": "Sites differ, and one guest's barriers in one host scatter by a median 60% of their mean. A missed path leaves a barrier too high. Twice as many bowed paths from another seed moved 48 barriers by a mean of 0.000 eV (0.0% of their mean size). Going from the one k-point to the mesh moved 1309 barriers of voids and vacancies by a mean of 0.05 eV (5% of their mean size), and a 3×3×3 mesh then moved 16 voids' barriers by a mean of 0.02 eV (1% of their mean size). VASP's r²SCAN, on the same structures, differed from 23 barriers by a mean of 0.005 eV (0.5% of their mean size). The test of a top's order left 13 voids' barriers unchanged, 12 of them in metallic glasses. Three more, in trial cells of nitrides, gave no comparison, as the repeat found a lower start. No larger cell was tried.", "the_host": {"cells": "3 periodic cells with no surface, chosen from four or five for a low energy and no strong Bragg peak, though so small a cell can be partly ordered or demixed. Learned potentials quenched them from the melt (NEP89, under 1 GPa, at about 100 K/ps; PET-MAD-S 1.6 at about 60 K/ps). The learned PET-MAD-S 1.6 annealed each briefly and kept whichever of 460 or more local disturbances, swaps of unlike atoms among them, lowered it, and r²SCAN relaxed it to about zero stress. Such a glass can still settle further, and a deposited film can be more porous, less pure or crystalline.", "atoms_in_a_cell": {"Ru": 70, "Ta": 30}, "in_r²SCAN_without_spin": {"density_g_cm3": 13.65, "one_cell's_rough_bulk_modulus_GPa": 280, "states_at_the_Fermi_level_per_eV_and_atom": 0.82, "mean_Bader_charges_e": {"Ru": -0.55, "Ta": 1.28}}}, "over_the_hops": {"on_Ru_sites": {"substitution_energy_eV": {"count": 4, "mean": {"r²SCAN": 2.73, "PBEsol": 2.87, "RPBE": 2.8}, "r²SCAN's_range": [2.21, 3.22], "r²SCAN's_standard_error": 0.21, "methods'_agreement_beyond_0.05_eV": {"on_each_member's_sign": {"agree": 4, "disagree": 0}, "on_each_pair's_order": {"agree": 6, "disagree": 0}}}, "binding_to_the_vacancy_eV": {"count": 1, "mean": {"r²SCAN": 0.44, "PBEsol": 0.46, "RPBE": 0.45}, "methods'_agreement_beyond_0.05_eV": {"on_each_member's_sign": {"agree": 1, "disagree": 0}}}, "barrier_eV": {"count": 1, "mean": {"r²SCAN": 0.36, "PBEsol": 0.16, "RPBE": 0.25}, "methods'_agreement_beyond_0.05_eV": {"on_each_member's_sign": {"agree": 1, "disagree": 0}}}, "activation_over_the_host's_own_atom_eV": null}}, "hops": [{"hop": 1, "cell": 1, "between_sites_of": "Ru", "no_barrier": "From both sites the guest relaxed to within 1 Å of one place, so it makes no hop between them.", "no_binding": "The guest's places with and without the vacancy are 1.9 Å apart, so the difference between two sites would count as binding.", "doubts": ["At the start, the guest lies over 1 Å from its place in the hop of the host's own atom."], "substitution_energy_eV": {"r²SCAN": 2.85, "PBEsol": 3.0, "RPBE": 2.93}, "barrier_of_the_host's_own_atom_eV": {"r²SCAN": 0.1, "PBEsol": 0.12, "RPBE": 0.08}, "vacancy's_formation_energy_with_no_guest_eV": {"r²SCAN": 2.26, "PBEsol": 2.39, "RPBE": 2.13}, "in_r²SCAN": {"with_no_vacancy": {"distance_from_the_site_Å": 0.2, "neighbours": {"Ru": {"count": 9, "shortest_Å": 2.52, "mean_Å": 2.92}, "Ta": {"count": 5, "shortest_Å": 2.79, "mean_Å": 3.0}}, "charge_e": 0.71, "volume_Å³": 6.4, "moment_μB": 0.0}, "at_the_start": {"neighbours": {"Ru": {"count": 8, "shortest_Å": 2.58, "mean_Å": 2.91}, "Ta": {"count": 5, "shortest_Å": 2.85, "mean_Å": 3.18}}, "charge_e": 0.74, "volume_Å³": 7.2, "moment_μB": 0.0, "atoms_near": "Ru 2.06 0.59 -1.44; Ru -1.21 1.59 1.81; Ta -2.76 -0.70 -0.05; Ru 2.05 -1.88 -0.76; Ru -1.93 2.13 -0.60; Ta -0.29 -2.28 -1.87; Ru -0.91 -1.13 2.60; Ta 1.69 2.23 1.05; Ru -0.87 -2.86 0.39; Ru 2.73 -0.17 1.31; Ru 1.29 -2.37 1.69; Ta 0.79 0.63 3.24"}}}, {"hop": 2, "cell": 1, "between_sites_of": "Ru", "no_barrier": "From both sites the guest relaxed to within 1 Å of one place, so it makes no hop between them.", "substitution_energy_eV": {"r²SCAN": 2.21, "PBEsol": 2.37, "RPBE": 2.31}, "binding_to_the_vacancy_eV": {"r²SCAN": 0.44, "PBEsol": 0.46, "RPBE": 0.45}, "barrier_of_the_host's_own_atom_eV": {"r²SCAN": 0.73, "PBEsol": 0.59, "RPBE": 0.6}, "vacancy's_formation_energy_with_no_guest_eV": {"r²SCAN": 1.23, "PBEsol": 1.34, "RPBE": 1.17}, "in_r²SCAN": {"with_no_vacancy": {"distance_from_the_site_Å": 0.1, "neighbours": {"Ru": {"count": 10, "shortest_Å": 2.58, "mean_Å": 2.97}, "Ta": {"count": 4, "shortest_Å": 2.75, "mean_Å": 2.95}}, "charge_e": 0.72, "volume_Å³": 6.6, "moment_μB": 0.0}, "at_the_start": {"neighbours": {"Ru": {"count": 9, "shortest_Å": 2.69, "mean_Å": 3.04}, "Ta": {"count": 5, "shortest_Å": 2.72, "mean_Å": 3.07}}, "charge_e": 0.74, "volume_Å³": 7.2, "moment_μB": 0.0, "atoms_near": "Ru -1.06 1.59 1.90; Ta -2.11 -1.35 -1.06; Ta 1.63 1.34 1.72; Ru -0.70 0.16 -2.70; Ru 1.85 -1.41 -1.58; Ru -2.12 -1.00 1.82; Ru 2.17 -1.85 0.98; Ta 1.60 1.29 -2.25; Ru 3.09 0.45 -0.25; Ru 0.30 -3.12 -0.52; Ta -0.19 -2.58 2.10; Ru 0.16 -0.35 3.37; Ru -3.17 1.07 0.66; Ta -2.55 1.91 -1.55"}}}, {"hop": 3, "cell": 2, "between_sites_of": "Ru", "no_binding": "The guest's places with and without the vacancy are 1.0 Å apart, so the difference between two sites might count as binding.", "doubts": ["At the start, the guest lies over 1 Å from its place in the hop of the host's own atom."], "barrier_eV": {"r²SCAN": 0.36, "PBEsol": 0.16, "RPBE": 0.25}, "end_over_start_eV": {"r²SCAN": -1.02, "PBEsol": -1.24, "RPBE": -1.0}, "substitution_energy_eV": {"r²SCAN": 3.22, "PBEsol": 3.35, "RPBE": 3.25}, "barrier_of_the_host's_own_atom_eV": {"r²SCAN": 0.7, "PBEsol": 0.56, "RPBE": 0.57}, "vacancy's_formation_energy_with_no_guest_eV": {"r²SCAN": 2.41, "PBEsol": 2.62, "RPBE": 2.3}, "log10_of_the_hop's_rate_per_s": {"100 °C": {"r²SCAN": 8.0, "PBEsol": 10.8, "RPBE": 9.4, "spread": 2.8}, "400 °C": {"r²SCAN": 10.5, "PBEsol": 12.0, "RPBE": 11.2, "spread": 1.5}}, "in_r²SCAN": {"with_no_vacancy": {"distance_from_the_site_Å": 0.2, "neighbours": {"Ru": {"count": 8, "shortest_Å": 2.56, "mean_Å": 2.67}, "Ta": {"count": 4, "shortest_Å": 2.72, "mean_Å": 3.15}}, "charge_e": 0.71, "volume_Å³": 6.2, "moment_μB": 0.0}, "at_the_start": {"neighbours": {"Ru": {"count": 11, "shortest_Å": 2.54, "mean_Å": 3.07}, "Ta": {"count": 5, "shortest_Å": 2.98, "mean_Å": 3.34}}, "charge_e": 0.76, "volume_Å³": 7.2, "moment_μB": 0.0, "atoms_near": "Ru -1.11 -1.15 1.97; Ru -0.09 -2.18 -1.65; Ru -0.25 2.51 -1.19; Ru 0.84 2.40 1.25; Ru 1.69 -1.76 1.56; Ta 2.12 1.64 -1.29; Ta -0.32 0.38 -2.94; Ru -1.99 2.27 0.63; Ru -3.23 -0.02 0.75; Ru 1.93 -0.96 -2.52; Ru -2.35 -2.39 0.11; Ru 0.88 -0.01 3.34; Ru 3.38 -0.64 -0.39; Ta -1.54 1.22 2.92; Ta 2.98 0.87 1.77"}, "at_the_top": {"neighbours": {"Ru": {"count": 9, "shortest_Å": 2.57, "mean_Å": 2.92}, "Ta": {"count": 6, "shortest_Å": 2.82, "mean_Å": 3.36}}, "charge_e": 0.74, "volume_Å³": 7.0, "moment_μB": 0.0, "atoms_near": "Ru -0.20 -1.08 2.33; Ru 0.58 -2.17 -1.33; Ru 1.18 1.83 1.62; Ru 0.36 2.62 -0.72; Ta 0.28 0.47 -2.77; Ru -1.50 2.21 1.04; Ru -2.58 -0.18 1.42; Ru -1.72 -2.35 0.48; Ta -1.91 -1.75 -1.92; Ta 2.69 1.59 -0.80; Ru 2.34 -1.59 1.87; Ru 2.59 -0.94 -2.09; Ta -2.08 2.41 -1.54"}, "moving_most_across_the_top": "Ru, 2.7 Å from the guest", "at_the_end": {"neighbours": {"Ru": {"count": 10, "shortest_Å": 2.66, "mean_Å": 2.96}, "Ta": {"count": 4, "shortest_Å": 2.88, "mean_Å": 3.09}}, "charge_e": 0.74, "volume_Å³": 7.0, "moment_μB": 0.0}, "jump_Å": 1.46, "neighbours_left_behind": 6, "other_atoms_that_moved_over_1_Å": ["Ru 1.6", "Ru 1.0", "Ta 1.0"], "band": [[0.0, 0.0], [0.3, 0.12], [0.5, 0.3], [0.8, 0.41], [1.0, 0.25], [1.1, -0.21], [1.3, -0.39], [1.3, -0.45], [1.4, -0.58], [1.4, -0.81], [1.5, -0.9]], "moved_with_spin": false, "rise_in_the_cell's_pressure_from_start_to_top_GPa": -0.28, "estimated_change_at_a_relaxed_volume_eV": {"barrier": 0.0}}, "notes_on_the_results": {"doubts": ["At the end, a host atom lies over 1 Å from its place in the hop of the host's own atom."]}}, {"hop": 4, "cell": 3, "between_sites_of": "Ru", "no_barrier": "From both sites the guest relaxed to within 1 Å of one place, so it makes no hop between them.", "no_binding": "The guest's places with and without the vacancy are 3.4 Å apart, so the difference between two sites would count as binding.", "doubts": ["At the start, the guest lies over 1 Å from its place in the hop of the host's own atom."], "substitution_energy_eV": {"r²SCAN": 2.65, "PBEsol": 2.78, "RPBE": 2.69}, "barrier_of_the_host's_own_atom_eV": {"r²SCAN": 0.39, "PBEsol": 0.33, "RPBE": 0.33}, "vacancy's_formation_energy_with_no_guest_eV": {"r²SCAN": 1.48, "PBEsol": 1.52, "RPBE": 1.36}, "in_r²SCAN": {"with_no_vacancy": {"distance_from_the_site_Å": 0.6, "neighbours": {"Ru": {"count": 9, "shortest_Å": 2.63, "mean_Å": 3.0}, "Ta": {"count": 5, "shortest_Å": 2.73, "mean_Å": 2.96}}, "charge_e": 0.73, "volume_Å³": 6.8, "moment_μB": 0.0}, "at_the_start": {"neighbours": {"Ru": {"count": 10, "shortest_Å": 2.67, "mean_Å": 3.19}, "Ta": {"count": 5, "shortest_Å": 2.83, "mean_Å": 2.98}}, "charge_e": 0.73, "volume_Å³": 7.3, "moment_μB": 0.0, "atoms_near": "Ru 1.92 -1.68 0.79; Ru -0.86 -2.38 1.17; Ta -1.96 -0.71 -1.92; Ru 0.47 -0.43 -2.78; Ta -1.22 2.15 1.46; Ta 2.80 1.10 0.29; Ta -0.85 2.15 -1.96; Ru 1.08 2.83 -0.46; Ta 1.16 -0.23 2.90; Ru 0.52 -2.85 -1.39; Ru -2.95 1.50 -0.65; Ru -1.78 -0.87 2.82; Ru 2.64 -1.42 -1.76; Ru -3.32 -0.97 0.43; Ru 1.29 2.27 2.42"}}}], "run_times": ["r²SCAN relaxations and elastic bands in our DFT code, for a hop into a vacancy, 3 runs (99 atoms): 30 to 74 s each on one H200.", "searches for lower electronic states, and single points in r²SCAN, PBEsol and RPBE, in our DFT code, 6 runs (99 to 100 atoms): 44 to 164 s each on one H200.", "a search for paths on the learned potential PET-MAD-S 1.6, 4 runs (99 atoms): 39 to 89 s each on 4 vCPUs (Intel Xeon).", "r²SCAN relaxations and elastic bands in our DFT code, for a hop into a vacancy, 5 runs (99 atoms): 24 to 69 s each on one H100.", "searches for lower electronic states, and single points in r²SCAN, PBEsol and RPBE, in our DFT code, 9 runs (99 to 100 atoms): 46 to 161 s each on one H100.", "r²SCAN relaxations in our DFT code, of a guest on the host's site, 4 runs (100 atoms): 465 to 1,586 s each on 8 vCPUs (Intel Xeon).", "r²SCAN relaxation of an element's crystal in our DFT code, 2 runs (1 to 2 atoms): 8 to 12 s each on 8 vCPUs (AMD EPYC).", "PBEsol relaxation of an element's crystal in our DFT code, 2 runs (1 to 2 atoms): 6 to 9 s each on 8 vCPUs (AMD EPYC).", "RPBE relaxation of an element's crystal in our DFT code, 2 runs (1 to 2 atoms): 7 to 8 s each on 8 vCPUs (AMD EPYC)."]}